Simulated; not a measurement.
{"formula": "Y2Zr2O7", "space_group": "P2_1", "property": "spin–orbit splittings at the band edges", "method": {"name": "r²SCAN with spin–orbit coupling", "program": "dft", "known_error": "In our tests on 11 semiconductors with no atom heavier than tellurium, r²SCAN's split-off energies were typically 5% under the measured ones (in Carrier and Wei, arXiv:cond-mat/0403409), while its gaps are usually too narrow, and its spin splittings have had only one test against measurement (Sakano et al., arXiv:1205.3005)."}, "notes": ["The bands, and so the gap, were made self-consistent with spin–orbit coupling, with no atom moved.", "Coordinates of k are in the reciprocal axes of the conventional cell.", "The remaining notes are on the crystal's structure and ground state.", "The gap in r²SCAN is typically 20 to 30% too narrow, by our tests."], "caution": "The crystal's structure or ground state is in some doubt; see the notes after the results.", "structure": {"cell": {"a": 7.796, "b": 5.495, "c": 13.676, "beta": 98.46}, "sites": [["Y", "2a", 0.1366, 0, 0.0598], ["Y", "2a", 0.2391, 0.4514, 0.4284], ["Y", "2a", 0.2865, 0.9176, 0.6333], ["Y", "2a", 0.3617, 0.4366, 0.8971], ["Zr", "2a", 0.0262, 0.4363, 0.619], ["Zr", "2a", 0.0742, 0.9402, 0.8196], ["Zr", "2a", 0.4105, 0.4514, 0.1727], ["Zr", "2a", 0.4674, 0.9383, 0.3727], ["O", "2a", 0.0061, 0.5957, 0.3252], ["O", "2a", 0.0728, 0.7252, 0.5219], ["O", "2a", 0.0778, 0.225, 0.9168], ["O", "2a", 0.1369, 0.641, 0.7295], ["O", "2a", 0.154, 0.7196, 0.9342], ["O", "2a", 0.1698, 0.3092, 0.1741], ["O", "2a", 0.223, 0.0561, 0.3845], ["O", "2a", 0.2718, 0.3111, 0.586], ["O", "2a", 0.323, 0.0773, 0.7978], ["O", "2a", 0.3649, 0.7858, 0.1245], ["O", "2a", 0.416, 0.5885, 0.3269], ["O", "2a", 0.424, 0.2525, 0.0475], ["O", "2a", 0.4423, 0.7196, 0.5245], ["O", "2a", 0.474, 0.6479, 0.735]], "relaxed_in": "r²SCAN", "starting_structure": "a calculated one from the Materials Project"}, "values": {"r²SCAN_gap_without_the_coupling_eV": 4.75, "r²SCAN_gap_with_the_coupling_eV": 4.74, "valence_top_at": "near k = (0.25, 0, −0.08)", "conduction_bottom_at": "near k = (0, 0.37, 0)", "valence_spin_splitting_meV": 4, "conduction_spin_splitting_meV": 5}, "ground_state": {"method": "r²SCAN", "program": "dft", "energy_above_hull_meV_per_atom": 71, "magnetic_order": "none"}, "notes_on_the_results": {"notes": ["Without the coupling, neither edge is a threefold level that lies clear of the other bands, so no split-off energy is given.", "Spins at the valence edge: the band's two branches lie 4.2 meV apart. The edge is a valley away from the k-points at which time reversal makes them meet, so it has no linear coefficient. Of such points the band comes nearest to the edge at Γ, 17 meV lower, near which its branches part by 2αk, with α of 0.08 eV Å roughly along [1 0 0] and next to nothing across it.", "Spins at the conduction edge: the band's two branches lie 5.3 meV apart. The edge lies 0.143 Å⁻¹ from the zone-boundary point k = (0, 0.5, 0), where time reversal makes them meet, and 32 meV lower than the band there. That is more than the splitting, so the edge has been moved by something else, and no linear coefficient describes it.", "The remaining notes are on the crystal's structure and ground state.", "Another structure of this formula, one from the Materials Project in space group Fd-3m, lies 16 meV per atom below the crystal."]}, "run_times": {"this_property": ["r²SCAN+SOC single point with band energies (44 atoms, 18 k-points, with a search for the band edges over many further k-points): 4.8 min on 16 vCPUs (AMD EPYC)."]}}